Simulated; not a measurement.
{"guest": "Zr", "face": "Ti₅Si₃(0001)", "about": "Zr in place of Si, from the face inwards. That bears on whether it gathers at the face of a growing film of Ti5Si3, or is buried in it. The face was cut from the crystal with a = 7.44, c = 5.10 Å, with Si and Ti outermost. In r²SCAN+rVV10 a thinner clean slab has a lower magnetic state, which isn't used.", "method": "Plane-wave PAW DFT in VASP 6.6.1, with its usual datasets at 450 eV. rev-vdW-DF2 made the structures, from the proposals of the learned potential PET-MAD. RPBE, BEEF-vdW and r²SCAN+rVV10 are single points on those, with all lengths scaled to each one's own lattice. The face is an ideal one, in a small cell with no other defect, and energies are electronic unless they say otherwise. The slab is Ti28Si18, 12.8 Å thick with its lowest 16 atoms held, in a cell of 0.48 nm² by 26.3 Å. Its k-mesh is 3×3 for structures and 5×5 for energies, which are extrapolated from a Gaussian smearing of 0.2 eV, and have a dipole correction. The slab's runs have no spin, and each state was tested for a magnet from one start in rev-vdW-DF2. Against rev-vdW-DF2's, lengths are +1.1% in RPBE, +0.2% in BEEF-vdW, +0.0% in r²SCAN+rVV10. The guest is counted from solid Zr, and the atom that it replaces from solid Si, which needn't be in equilibrium with this compound.", "search": "One Si atom was replaced in each of 3 of its planes. At each site, PET-MAD relaxed 32 starts up to 1.5 Å off the site, and DFT the lowest one or two that stayed within 2.4 Å of it and left the other atoms on theirs. Any structure in which whole planes of the film had slid was set aside, even if lower, since these values are for the unfaulted film. The guest may be lower between the atoms, on top of the face, or where a neighbour has filled the site, none of which is sought here, and nor is any barrier.", "known_errors": ["Our check against measurements, mostly quoted ones, had only lone atoms in pure metals, with no halogen and only two on a lattice site. It added the interstitials' zero-point energies. For the deepest H's energy against the enthalpy of solution in the bulk, in 14 cases (H), rev-vdW-DF2 was off by a mean 0.11 eV (24% of their mean size), and by 21% in the changes between them, which met our mark. The first figure is 42% in RPBE, 52% in BEEF-vdW and 23% in r²SCAN+rVV10. For the face's state against the deepest, beside the enthalpy of segregation, in 15 cases (C, S, Si and H), rev-vdW-DF2 was off by a mean 0.29 eV (23% of their mean size), and by 56% in the changes between them, which missed our mark. The first figure is 25% in RPBE, 25% in BEEF-vdW and 30% in r²SCAN+rVV10. Those on a lattice site were off by 0.70 eV (50%) and 0.75 eV (79%), against measurements that we had marked beforehand as weak.", "In random samples, the differences between a case's states and tops moved by a mean 0.01 eV (1% of their mean size) and at most 0.10 eV, in 174 cases, with two more k-points each way in rev-vdW-DF2. Lone atoms' formation energies then moved by a mean 0.01 eV (1% of their mean size) and at most 0.14 eV, in 171 cases. The Bader charges' grid wasn't tested.", "Our DFT code, a second code with its own datasets, differed on the energies between states and tops by a mean 0.02 eV (1% of their mean size) and at most 0.14 eV, in 122 cases, and in r²SCAN+rVV10 by a mean 0.02 eV (1% of their mean size) and at most 0.15 eV, in 122 cases. It didn't repeat the formation energies.", "On lattice sites, a larger slab moved those differences in rev-vdW-DF2 by a mean 0.11 eV (13% of their mean size) and at most 0.53 eV, in 18 cases, and the formation energies by a mean 0.09 eV (5% of their mean size) and at most 0.59 eV, in 20 cases.", "Between the atoms, a larger slab moved those differences in rev-vdW-DF2 by a mean 0.08 eV (4% of their mean size) and at most 0.37 eV, in 9 cases, and the formation energies by a mean 0.05 eV (4% of their mean size) and at most 0.20 eV, in 9 cases.", "With three times the starts, on the same potential, 1 of 119 states and 1 of 15 tops were new or over 0.05 eV lower."], "sites": [{"site_under_the_outermost_atoms_Å": 0.0, "the_guest_lies": "in the site", "formation_energy_eV": {"rev-vdW-DF2": 2.45, "RPBE": 2.54, "BEEF-vdW": 2.51, "r²SCAN+rVV10": 2.75, "range": "0.30 eV, 12% of their mean size", "signs": "agree"}, "energy_over_that_at_5.1_Å_eV": {"rev-vdW-DF2": -1.37, "RPBE": -1.32, "BEEF-vdW": -1.42, "r²SCAN+rVV10": -1.43, "range": "0.11 eV, 8% of their mean size", "signs": "agree"}, "in_rev-vdW-DF2": {"move_off_the_site_Å": 0.51, "height_over_the_clean_face's_outermost_atoms_Å": 0.49, "nearest_neighbours_Å": {"Ti": [2.73, 2.73, 2.76, 2.8, 2.8, 3.23]}, "bader_charge_e": -0.24, "largest_move_of_a_film_atom_Å": 0.12, "it_and_its_neighbours_Å": "Zr 0.00 0.00 0.49; Ti 0.31 2.61 -0.24; Ti -2.41 1.03 -0.24; Ti 1.33 -2.31 -0.23; Ti 2.22 0.45 -1.16; Ti -1.50 -1.70 -1.16; Ti -0.58 1.00 -2.53"}}, {"site_under_the_outermost_atoms_Å": 2.6, "the_guest_lies": "in the site", "formation_energy_eV": {"rev-vdW-DF2": 3.49, "RPBE": 3.55, "BEEF-vdW": 3.6, "r²SCAN+rVV10": 3.83, "range": "0.34 eV, 9% of their mean size", "signs": "agree"}, "energy_over_that_at_5.1_Å_eV": {"rev-vdW-DF2": -0.33, "RPBE": -0.32, "BEEF-vdW": -0.33, "r²SCAN+rVV10": -0.34, "range": "0.02 eV, 6% of their mean size", "signs": "agree"}, "in_rev-vdW-DF2": {"move_off_the_site_Å": 0.22, "height_over_the_clean_face's_outermost_atoms_Å": -2.52, "nearest_neighbours_Å": {"Ti": [2.65, 2.65, 2.7, 2.75, 2.75, 2.77, 2.77, 2.79, 3.0], "Si": [2.81, 2.86]}, "bader_charge_e": -0.32, "largest_move_of_a_film_atom_Å": 0.26, "it_and_its_neighbours_Å": "Zr 0.00 0.00 -2.52; Ti 0.56 -2.22 -3.85; Ti 0.56 2.22 -3.85; Ti 2.70 0.00 -2.53; Ti 0.55 2.25 -1.04; Ti 0.55 -2.25 -1.04; Ti -2.28 1.57 -2.55; Ti -2.28 -1.57 -2.55; Ti -1.35 0.00 -0.09; Si 1.34 0.00 -0.05; Si 1.33 0.00 -5.05; Ti -1.38 0.00 -5.19"}}, {"site_under_the_outermost_atoms_Å": 5.1, "the_guest_lies": "in the site", "formation_energy_eV": {"rev-vdW-DF2": 3.82, "RPBE": 3.87, "BEEF-vdW": 3.93, "r²SCAN+rVV10": 4.18, "range": "0.36 eV, 9% of their mean size", "signs": "agree"}, "in_rev-vdW-DF2": {"move_off_the_site_Å": 0.14, "height_over_the_clean_face's_outermost_atoms_Å": -5.06, "nearest_neighbours_Å": {"Ti": [2.67, 2.67, 2.68, 2.68, 2.68, 2.68, 2.75, 2.95, 2.98], "Si": [2.86, 2.91]}, "bader_charge_e": -0.4, "largest_move_of_a_film_atom_Å": 0.21, "it_and_its_neighbours_Å": "Zr 0.00 0.00 -5.06; Ti 2.27 0.51 -3.76; Ti -1.58 -1.71 -3.76; Ti 0.31 2.66 -5.07; Ti -2.46 1.06 -5.07; Ti -1.58 -1.71 -6.40; Ti 2.27 0.51 -6.40; Ti 1.38 -2.38 -5.07; Si 0.72 -1.24 -2.59; Si 0.72 -1.25 -7.58; Ti -0.63 1.09 -2.39; Ti -0.63 1.09 -7.76"}}], "run_times": ["rev-vdW-DF2 single points on a crystal at several volumes in VASP, 3 runs (2 to 16 atoms): 289 to 1,258 s each on 16 vCPUs (AMD EPYC, Intel Xeon).", "RPBE single points on a crystal at several volumes in VASP, 3 runs (2 to 16 atoms): 23 to 595 s each on 16 vCPUs (AMD EPYC, Intel Xeon).", "BEEF-vdW single points on a crystal at several volumes in VASP, 3 runs (2 to 16 atoms): 356 to 1,285 s each on 16 vCPUs (AMD EPYC, Intel Xeon).", "r²SCAN+rVV10 single points on a crystal at several volumes in VASP, 3 runs (2 to 16 atoms): 272 to 1,272 s each on 16 vCPUs (AMD EPYC, Intel Xeon).", "a search with the learned potential PET-MAD, 4 runs (46 atoms): 28 to 41 s each on 16 vCPUs (AMD EPYC, Intel Xeon).", "rev-vdW-DF2 relaxation of a slab in VASP, with the learned potential PET-MAD choosing the steps, 5 runs (46 atoms): 838 to 2,673 s each on 16 vCPUs (AMD EPYC).", "rev-vdW-DF2 single point on a slab in VASP, with Bader's charges by critic2, 4 runs (46 atoms): 796 to 1,152 s each on 16 vCPUs (Intel Xeon).", "RPBE, BEEF-vdW and r²SCAN+rVV10 single points on a slab in VASP, 4 runs (46 atoms): 2,954 to 6,674 s each on 16 vCPUs (AMD EPYC).", "rev-vdW-DF2 test for spin in VASP, 4 runs (46 atoms): 1,555 to 6,282 s each on 16 vCPUs (AMD EPYC, Intel Xeon)."]}